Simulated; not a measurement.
{"formula": "MgZrZn", "space_group": "P4mm", "property": "plasma frequency and Fermi velocity", "method": {"name": "r²SCAN", "program": "The DFT code and BoltzTraP2 26.3.1", "known_error": "In our tests on 28 metals, its plasma frequencies missed the measured ones by 13% in the median and were mostly too high, most of all in the magnets Fe and FeSn, at 1.7 and 2.6 times the measured."}, "notes": ["BoltzTraP2 interpolated the bands from 600 irreducible k-points. The sums over the Fermi surface are at 300 K, without spin–orbit coupling. The plasma frequency is Drude's, unscreened. All electrons are taken to have one mean free path λ, which isn't calculated. Correlations that make electrons heavier are left out.", "These are the figures of the magnetic order that is given, and can change much with that order."], "caution": "The crystal's structure or ground state is in some doubt; see the notes after the results.", "values": {"plasma_frequency_eV": 3.51, "rms_fermi_velocity_1e5_m_per_s": 4.18, "resistivity_times_mean_free_path_1e-16_ohm_m2": 17.8, "lowest_plasma_frequency_eV": 1.85, "highest_plasma_frequency_eV": 4.09, "resistivity_times_mean_free_path_along_best_axis_1e-16_ohm_m2": 12.9, "resistivity_times_mean_free_path_along_worst_axis_1e-16_ohm_m2": 74.3}, "structure": {"cell": {"a": 3.126, "c": 11.951}, "sites": [["Mg", "1a", 0, 0, 0], ["Mg", "1b", 0.5, 0.5, 0.1909], ["Zr", "1a", 0, 0, 0.3876], ["Zr", "1a", 0, 0, 0.7], ["Zn", "1b", 0.5, 0.5, 0.5402], ["Zn", "1b", 0.5, 0.5, 0.8555]], "relaxed_in": "r²SCAN", "starting_structure": "a calculated one from the Alexandria database"}, "ground_state": {"method": "r²SCAN", "program": "dft", "energy_above_hull_meV_per_atom": 43, "magnetic_order": "antiferromagnetic", "kind_of_order_is_decided_in_this_method": false}, "notes_on_the_results": {"notes": ["The plasma frequency is 4.09 eV in the ab plane and 1.85 along c, with a root mean square of 3.51. On their own k-mesh, these sums have 0.52 states per eV and atom at the Fermi level.", "The resistivity times λ is 12.9 × 10⁻¹⁶ Ω m² in the ab plane and 74.3 along c, with a harmonic mean of 17.8.", "The remaining notes are on the crystal's structure and ground state.", "The magnetic order is undecided, since the lowest states are too close to rank with confidence. Only some starts reach its moments, and DFT often gives such a metal moments that the real one lacks, so this one's may not be real."]}, "run_times": {"this_property": ["r²SCAN single point with band energies, 7 runs (12 atoms, 484 k-points, spin-polarised): from 23 s (bands at 55 k-points) to 79 s (bands at 600 k-points) on 16 vCPUs (AMD EPYC), summing to 6.6 min.", "BoltzTraP2, band interpolation and Boltzmann transport, 4 runs (12 atoms, 20 bands): from 7 s (55 irreducible k-points) to 11 s (600 irreducible k-points) on 4 vCPUs (AMD EPYC), summing to 32 s.", "Together these used 1.8 vCPU-hours."]}}